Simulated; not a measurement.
{"formula": "Fe2CoSi", "space_group": "F-43m", "property": "relaxed structure and ground state", "method": {"name": "r²SCAN", "program": "VASP 6.6.1", "in_general": "The crystal is relaxed with density functional theory in VASP, a plane-wave PAW code, using r²SCAN, a meta-GGA functional, with spin. DFT starts from a learned potential's guess (PET-MAD or PET-OMat) where that lies near the starting structure, and from the starting structure too where the guess goes far. A few collinear magnetic orders are tried wherever a moment survives, and the relaxation keeps the starting symmetry unless such an order lowers it. All this is at 0 K, for perfectly ordered crystals, without zero-point energy, spin–orbit coupling, a Hubbard U or long-range dispersion forces. VASP gives the energies, forces and stresses, and our own optimiser moves the atoms and the cell, with the stress corrected for the finite cutoff.", "caveats": ["In our tests r²SCAN made most magnetic metals' net moments too large, a few by over half. A weak moment can be several times too large, and even a large one may not be real.", "r²SCAN puts the magnetic metals Cr, Fe and Co too low in energy beside many of their compounds, so one that has been made can seem unstable, most of all where that element is among its competing phases. In our tests, the formation energies of CoSb, Co₂P, Zr₂Co, HfCo₂, FeGe, FeSi and Cr₃Si lay about 0.1 to 0.2 eV per atom above measured ones, but those of Pt's alloys with Cr or Fe (CrPt₃, FePt, FePt₃ and Fe₃Pt) lay about as far below."]}, "notes": ["r²SCAN puts the magnetic metals Cr, Fe and Co too low in energy beside many of their compounds, so one that has been made can seem unstable, most of all where that element is among its competing phases. In our tests, the formation energies of CoSb, Co₂P, Zr₂Co, HfCo₂, FeGe, FeSi and Cr₃Si lay about 0.1 to 0.2 eV per atom above measured ones, but those of Pt's alloys with Cr or Fe (CrPt₃, FePt, FePt₃ and Fe₃Pt) lay about as far below.", "In our tests r²SCAN made most magnetic metals' net moments too large, a few by over half. A weak moment can be several times too large, and even a large one may not be real."], "structure": {"cell": {"a": 5.562}, "sites": [["Fe", "4a", 0, 0, 0], ["Fe", "4c", 0.25, 0.25, 0.25], ["Co", "4b", 0.5, 0.5, 0.5], ["Si", "4d", 0.75, 0.75, 0.75]], "relaxed_in": "r²SCAN", "starting_structure": "a calculated one from the Materials Project", "before_relaxation": {"space_group": "F-43m", "cell": {"a": 5.559}, "sites": [["Fe", "4a", 0, 0, 0], ["Fe", "4c", 0.25, 0.25, 0.25], ["Co", "4b", 0.5, 0.5, 0.5], ["Si", "4d", 0.75, 0.75, 0.75]]}}, "values": {"volume_Å3_per_atom": 10.75, "density_g_per_cm3": 7.67, "formation_energy_eV_per_atom": -0.315, "cohesive_energy_eV_per_atom": 4.99, "band_gap_eV": 0.0, "magnetic_order": "ferromagnetic", "net_spin_moment_μB_per_formula_unit": 5.23, "largest_atomic_spin_moment_μB": 2.81}, "notes_on_the_results": {"notes": ["Relaxed Fe₂CoSi: space group F-43m, 4 atoms in the primitive cell, 10.75 Å³ per atom, 7.67 g/cm³", "Neighbours: Fe1 has 4 Fe at 2.41 Å, 4 Si at 2.41 Å and 6 Co at 2.78 Å. Fe2 has 4 Co at 2.41 Å, 4 Fe at 2.41 Å and 6 Si at 2.78 Å. Co has 10 Fe (4 at 2.41 and 6 at 2.78 Å) and 4 Si at 2.41 Å. Si has 10 Fe (4 at 2.41 and 6 at 2.78 Å) and 4 Co at 2.41 Å. The shortest Co–Co distance is 3.93 Å and Si–Si 3.93 Å.", "Formation energy: −0.315 eV per atom, from ferromagnetic bcc Fe (space group Im-3m), ferromagnetic fcc Co (space group Fm-3m, lower in r²SCAN than its usual form) and Si (space group Fd-3m).", "Cohesive energy: 4.99 eV per atom, from free atoms. The elements' own are Fe 4.66, Co 4.70, Si 4.67. These all leave out spin–orbit coupling, which usually lowers a free atom's energy more than a bound one's, and so would probably lower the crystal's cohesive energy by up to about 0.06 eV per atom.", "Magnetism: ferromagnetic, with a net moment of 5.23 μB per formula unit (μ₀M = 1.417 T). The moments within atomic spheres, whose radii are about 0.4 of each atom's shortest bond and so grow with it, are Fe1 1.56, Fe2 2.81, Co 1.20, Si −0.06 μB.", "This is the lowest state found from 17 collinear starts. On the structure relaxed from parallel spins, rougher runs with fewer k-points give the states these energies in meV per Fe or Co atom, by the share of pairs that are opposed: parallel, 0; 1/4 of Fe1–Fe2 at 2.41 Å and 1/3 of Co–Fe1 at 2.78 Å, +115; 1/4 of Fe1–Fe2 at 2.41 Å and half of Co–Fe1 at 2.78 Å, +132; all of Fe1–Fe2 at 2.41 Å and all of Co–Fe1 at 2.78 Å (0.9 μB on Co), +362. With each relaxed and with the full k-points, the best other state of short period lies 126 meV per Fe or Co atom higher. An order that turns over less often, as with two layers up and two down, or unevenly, as with one spin in four, lies closer to parallel spins, at +103 meV per Fe or Co atom with the full k-points, but isn't counted as the best other state. The list leaves out further states, from +217 up.", "Band gap (r²SCAN): none, so it is a metal. The density of states at the Fermi level, averaged over about 0.1 eV, is 0.55 per eV per atom. Its spin polarisation is 13%, in favour of the minority spin. It isn't a half-metal: the minority spin has a gap of 0.36 eV, but the Fermi level lies 0.18 eV below it."]}, "run_times": {"this_calculation": ["The learned potential PET-OMat, first guess at the structure, which DFT may not use (4 atoms): 11 s on 4 vCPUs (AMD EPYC).", "VASP, r²SCAN single point, 17 runs (light settings): from 41 s (4 atoms, 5×5×5 k-mesh, spin-polarised) to 2.2 h (8 atoms, 256 k-points, spin-polarised) on 4 vCPUs, summing to 6.0 h.", "VASP, r²SCAN single point, 4 runs (spin-polarised): from 6.2 min (8 atoms, 500 k-points) to 26 min (16 atoms, 280 k-points) on 16 vCPUs (AMD EPYC), summing to 45 min.", "The learned potential PET-OMat, finite-difference Hessian to precondition DFT's relaxation, 6 runs: from 8 s (4 atoms) to 10 s (16 atoms) on 4 vCPUs, summing to 53 s.", "VASP, r²SCAN relaxation (4 atoms, 432 k-points, spin-polarised, 2 steps): 2.3 min on 4 vCPUs (Intel Xeon).", "VASP, r²SCAN relaxation, 5 runs (spin-polarised): from 2.1 min (4 atoms, 14×14×14 k-mesh, 1 step) to 21 min (16 atoms, 108 k-points, 3 steps) on 16 vCPUs, summing to 63 min.", "VASP, r²SCAN relaxation (16 atoms, 280 k-points, spin-polarised, 2 steps): 17 min on 32 vCPUs (AMD EPYC).", "VASP, r²SCAN single point with band energies (4 atoms, 14×14×14 k-mesh, bands at 113 k-points, spin-polarised): 2.2 min on 16 vCPUs (AMD EPYC).", "Together these used 63 vCPU-hours."]}}